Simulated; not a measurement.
{"formula": "WNi9Zn2", "space_group": "P4/mmm", "property": "magnetic ground state among collinear orders", "method": {"name": "r²SCAN", "program": "dft", "known_error": "On metals of V to Ni other than oxides and halides in our tests, it told rightly whether a magnet has a net moment or is an antiferromagnet in 82 of 96, made strong magnets' net moments 14% too large on average, and gave moments to 13 of 22 that have no magnetic order. Its competing phases and elements may have used any of our builds. Put on one zero, their energies agreed within 0.13 meV per atom in nine of ten, but about one magnetic run in fifty ended in another state."}, "notes": ["The moments are spins alone, and a site's is that within a sphere whose radius is about 0.4 of its atom's shortest bond.", "A label such as Ni2 counts that element's sites, in the structure's order.", "The values with spin–orbit coupling rest on a further run, with no atom moved and the spins started along c. All the others leave it out.", "Plain r²SCAN's moments in the antiferromagnetic metals that we tested were about right where the measured ones are large, but 1 to 2 μB too high where those are about 2 μB or less. Plain r²SCAN also gives moments, small or large, to many metals that have no magnetic order."], "caution": "Some of these results are doubtful; see the notes after them.", "values": {"magnetic_order": "antiferromagnetic", "kind_of_order_is_decided_in_this_method": false, "net_moment_μB_per_formula_unit": 0.0, "site_moments_μB": {"Ni2": [0.51, -0.51], "Ni3": [0.41, -0.41], "Ni4": [0.09, -0.09]}, "with_spin_orbit": {"sizes_of_spin_moments_μB": {"Ni": {"from": 0.0, "to": 0.5}}}, "without_it_on_the_same_k_points": {"sizes_of_spin_moments_μB": {"Ni": {"from": 0.0, "to": 0.5}}}, "list_of_orders": [{"order": "the ground state's order (spins opposed in none of the Ni2–Ni3 pairs at 2.50 Å, none of the Ni3–Ni3 pairs at 3.50 Å, none of the Ni2–Ni2 pairs at 3.56 Å, all of the Ni3–Ni3 pairs at 7.10 Å and none at 7.12 Å)", "energy_meV_per_magnetic_atom": -1.2}, {"order": "parallel spins", "energy_meV_per_magnetic_atom": 0}, {"order": "spins opposed in none of the Ni2–Ni3 pairs at 2.50 Å, none of the Ni3–Ni3 pairs at 3.50 Å, half of the Ni2–Ni2 pairs at 3.56 Å, none of the Ni3–Ni3 pairs at 7.10 Å and none at 7.12 Å (0.3 μB on only 3/4 of the Ni)", "energy_meV_per_magnetic_atom": 32}]}, "structure": {"cell": {"a": 3.561, "c": 10.596}, "sites": [["W", "1a", 0, 0, 0], ["Ni", "1c", 0.5, 0.5, 0], ["Ni", "2e", 0, 0.5, 0.5], ["Ni", "2h", 0.5, 0.5, 0.3348], ["Ni", "4i", 0, 0.5, 0.1664], ["Zn", "2g", 0, 0, 0.3367]], "relaxed_in": "r²SCAN", "starting_structure": "a calculated one from the Alexandria database"}, "ground_state": {"method": "r²SCAN", "program": "dft", "energy_above_hull_meV_per_atom": 7}, "notes_on_the_results": {"notes": ["By their coarse meshes of k-points, the list's energies can be several meV off.", "The magnetic order is undecided, since the lowest states are too close to rank with confidence. One of them has a net moment of 1.7 μB per formula unit, and the values are for another. Spins are parallel out to 6.65 Å, and opposed in all of the Ni3–Ni3 pairs at 7.10 Å and in none of the Ni2–Ni2 pairs at 7.12 Å. The spins form (001) layers 1.8 to 7.1 Å apart, three up and three down.", "This is the lowest state found from 15 collinear starts. The list's distances and energies, per magnetic atom, are from rougher runs with fewer k-points, on the structure relaxed from parallel spins. With the full k-points, and relaxed only where that promised a gain, this state lies 0.7 meV per magnetic atom below parallel spins. Relaxing this order promised next to no gain, so its structure is the one to which the parallel start relaxed. The list leaves out further states, from +32 up. The atoms that count as magnetic here are 4/9 of the Ni."]}}